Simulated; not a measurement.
{"formula": "Li4BaCu3F12", "space_group": "Im-3", "property": "effective masses", "method": {"name": "r²SCAN without spin–orbit coupling or phonons, as the bare bands' conductivity masses, averaged over each edge's carriers at 300 K", "program": "The DFT code and BoltzTraP2 26.3.1"}, "notes": ["The distance to the next band is the least at one k-point, among the states within 0.1 eV of the edge.", "A density-of-states mass is that of one band with both spins which would hold as many carriers.", "The moments are held in their order, which a real crystal may have lost at 300 K. Another order, even of nearly the same energy, can halve or double a heavy mass.", "Values are capped at 50 mₑ. A heavier mass is only rough, and the interpolation's noise can make it far too light.", "The remaining notes are on the crystal's structure and ground state.", "r²SCAN can choose the wrong magnetic order, or give one to a crystal that really has none."], "caution": "Some of these results are doubtful; see the notes after them.", "structure": {"cell": {"a": 7.532}, "sites": [["Li", "8c", 0.25, 0.25, 0.25], ["Ba", "2a", 0, 0, 0], ["Cu", "6b", 0, 0.5, 0.5], ["F", "24g", 0, 0.1745, 0.317]], "relaxed_in": "r²SCAN", "starting_structure": "a calculated one from the Alexandria database"}, "values": {"electron_mass_mₑ": "over 50", "electron_density_of_states_mass_mₑ": 45, "effective_density_of_conduction_states_at_300_K_per_cm3": 7.5e+21, "conduction_bottom_at": "H", "distance_to_the_next_conduction_band_of_its_spin_eV": 0.0, "distance_to_the_conduction_bottom_of_the_other_spin_eV": 3.38, "hole_mass_mₑ": 34, "hole_density_of_states_mass_mₑ": 18, "effective_density_of_valence_states_at_300_K_per_cm3": 2e+21, "valence_top_at": "Γ", "distance_to_the_next_valence_band_of_its_spin_eV": 0.0, "distance_to_the_valence_top_of_the_other_spin_eV": 0.26}, "ground_state": {"method": "r²SCAN", "program": "dft", "energy_above_hull_meV_per_atom": 0, "magnetic_order": "ferromagnetic", "kind_of_order_is_decided_in_this_method": false}, "notes_on_the_results": {"notes": ["Electrons, whose edge lies at H: 250 mₑ in all directions. Their density-of-states mass, that of one band with both spins which would hold as many carriers as all their valleys do, is 44.8 mₑ. Three bands of one spin meet at the edge, to within 5 meV. The other spin's edge lies about 3.38 eV higher.", "HSE06 puts the valence top at N, so the holes' masses may differ from these.", "The gap of these bands, 2.36 eV, is well under HSE06's, 5.56, but HSE06 can overstate the gaps of such compounds, so either may be the nearer.", "A check of the slopes at some points suggests that the interpolation makes the electrons about 12% too heavy.", "The remaining notes are on the crystal's structure and ground state.", "The magnetic order is undecided, since the lowest states are too close to rank with confidence.", "Without a U, the gap in r²SCAN of a compound with moments on an open d shell can be several times too narrow."], "on_the_method": {"known_error": "We have no test on magnets or on bands as narrow as its electrons' and holes', whose masses depend strongly on the functional, and whose real carriers often hop as small polarons."}}, "run_times": {"this_property": ["r²SCAN single point with band energies, 5 runs (20 atoms, 6×6×6 k-mesh, spin-polarised): from 8 s (bands at 23 k-points) to 36 s (bands at 320 k-points) on 16 vCPUs, summing to 1.8 min.", "BoltzTraP2, band interpolation and Boltzmann transport (20 atoms, 12 bands, 23 irreducible k-points): 7 s on 4 vCPUs (AMD EPYC).", "Together these used 28 vCPU-minutes."]}}